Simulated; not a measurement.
{"formula": "AgZnIrF6", "space_group": "P-31c", "property": "band gap under pressure", "method": {"name": "r²SCAN, from cells of slightly less and more volume with the shape and atoms relaxed, at 0 K", "program": "dft", "known_error": "In our tests of r²SCAN on nine mostly stiff crystals without moments, the gap's dE/d ln V was on average 1.0 eV from the measured one and its dE/dP 7 meV per GPa, though a soft crystal's error per GPa can be many times that."}, "notes": ["The slopes leave out spin–orbit coupling, which can change them.", "The remaining notes are on the crystal's structure and ground state.", "r²SCAN puts Cu's and Ag's filled d levels too high, so such a compound's gap is typically 1 to 2 eV too narrow, and can close.", "With spin–orbit coupling a gap in r²SCAN is usually too narrow, so it needn't be nearer the real one than the gap without."], "caution": "Some of these results are doubtful; see the notes after them.", "structure": {"cell": {"a": 5.398, "c": 10.194}, "sites": [["Ag", "2b", 0, 0, 0], ["Zn", "2c", "1/3", "2/3", 0.25], ["Ir", "2d", "2/3", "1/3", 0.25], ["F", "12i", 0.0036, 0.359, 0.6471]], "relaxed_in": "r²SCAN", "starting_structure": "a calculated one from the Alexandria database"}, "values": {"gap_slope_with_pressure_meV_per_GPa": null, "gap_slope_with_log_volume_eV": null, "least_direct_gap_slope_with_log_volume_eV": null, "hydrostatic_bulk_modulus_GPa": 47.4}, "ground_state": {"method": "r²SCAN", "program": "dft", "energy_above_hull_meV_per_atom": 48, "band_gap_eV": 2.04, "band_gap_with_spin_orbit_eV": 1.73, "magnetic_order": "none"}, "notes_on_the_results": {"notes": ["With 2% less and more volume (steps of 0.02 in ln V), and the shape and atoms relaxed, the pressure changes by +0.98 and −0.91 GPa, which is a bulk modulus of 47.4 GPa. Each 1% of volume changes a by 0.02% and c by 0.97%.", "The r²SCAN gap changes by +8 meV when squeezed and by −18 meV when stretched. Those make no single slope. The squeezed side alone gives a dE/d ln V of −0.40 eV and the stretched side −0.90, and neither counts as a result.", "The least direct gap changes by +8 meV when squeezed and by −18 meV when stretched. Those make no single slope. The squeezed side alone gives a dE/d ln V of −0.40 eV and the stretched side −0.90, and neither counts as a result."]}, "run_times": {"this_property": ["r²SCAN relaxation in a fixed cell, 7 runs (18 atoms, 196 k-points): from 7 s (1 step) to 17 s (4 steps) on 16 vCPUs, summing to 76 s.", "r²SCAN single point with band energies, 3 runs (18 atoms, 48 k-points, bands at 30 k-points): 10 to 11 s each on 4 vCPUs (AMD EPYC), summing to 31 s.", "Together these used 22 vCPU-minutes."]}}